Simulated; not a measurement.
{"material": "amorphous Si₆₁La₃₉ oxide", "family": "optical oxide films and glasses", "design": {"base": "Si", "second": "La", "second_percent": 39, "third": null, "third_percent": 0, "fourth": null, "fourth_percent": 0}, "nominal_atomic_percent": {"La": 13.9, "O": 64.35, "Si": 21.75}, "method": "The learned potential PET-MAD-S 1.6 cooled 6 melts of about 101 atoms (starting temperature 3700 to 4300 K) at 81 to 96 K/ps, with its pressure corrected to DFT's, to 45% of their starting temperature, and then to 300 K in a few ps. r²SCAN+rVV10 then relaxed each glass's atoms and volume at 0 K. Springs kept the hot anions from pairing. So fast a quench leaves more disorder than a real glass has, and the composition may really crystallise or unmix. VASP then calculated the cells in r²SCAN+rVV10 at one k-point, without spin. A cell counts as relaxed if no force is over 0.15 eV/Å. A learned potential proposes how the ions follow a strain or a field, and directions in which it slides are pinned. That can leave one cell's modulus a fifth too high. The moduli are Voigt's averages, an upper bound. Neighbours are counted within 1.32 times the cation's usual distance to its three nearest anions, and their means are over the cations. The mean bond length averages each kind of bond's median. The formation energy is from the elements' crystals and molecules, whose runs had their own cutoff and k-meshes, with no correction. ε∞ and the Born charges are plain r²SCAN's. The spectrum is VASP's r²SCAN+U, with a U of 3 eV on La's 4f shell, in Dudarev's form. It is of independent electrons on a 2×2×2 mesh, with the empty bands raised by HSE06's shift from r²SCAN+U's levels. Tauc's line is fitted where α is 30,000 to 200,000 per cm, and no gap is given where it ends well below the cells' lowest transitions. The index is at 633 nm, from ε∞ in a finite field, with that spectrum's dispersion.", "check_against_measurements": {"summary": "Against measurements on dense films and bulk glasses of oxides and oxynitrides, this method's mean error, and its root-mean-square error in a change, were: density 1% low and 5% (45 cases); Young's modulus 18% low and 21% (29 cases); index 1% high and 3% (34 cases); dielectric constant κ 3% low and 37% (76 cases); Tauc gap 13% low and 23% (31 cases, and 1 with no value). Over amorphous materials of all sorts, they were 1% high and 2% for 50 bond lengths, and 1% high and 13% for 53 coordination numbers. No formation energy or thermal conductivity was compared. Those cases had no U on La, so the Tauc gap and the index with it haven't been compared with measurements.", "properties": {"density": {"bar": "met", "least_change_taken_as_resolved": "12%"}, "Young's modulus": {"bar": "missed, with an error in a change of 21% (23% among films), against a bar of 11% and 64% for predicting no change", "least_change_taken_as_resolved": "26%"}, "refractive index": {"bar": "missed, with an error in a change of 4.1% among films, against a bar of 3.5% and 19% for predicting no change", "least_change_taken_as_resolved": "7%"}, "dielectric constant κ": {"bar": "missed, with an error in a change of 37% (45% among films), against a bar of 15% and 90% for predicting no change", "least_change_taken_as_resolved": "57%"}, "Tauc gap": {"bar": "missed, with an error in a change of 23%, against a bar of 9% and 39% for predicting no change", "least_change_taken_as_resolved": "26%"}, "mean bond length": {"bar": "missed, with an error in a change of 2.7% among films, against a bar of 2% and 22% for predicting no change", "least_change_taken_as_resolved": "4%"}, "mean coordination number": {"bar": "missed, with an error in a change of 13% (15% among films), against a bar of 10% and 69% for predicting no change", "least_change_taken_as_resolved": "17%"}}}, "known_limit": "In the comparison with measurements, five of nine films with much La or Zr had a calculated κ of 1.6 to 1.8 times the measured one, though two of LaLuO₃ had a third too little. So a rise in κ that comes from adding either may not be real.", "density_g_per_cm3": {"mean": 4.182, "standard_error": 0.043, "cells": 6}, "youngs_modulus_gpa": {"mean": 78.403, "standard_error": 2.208, "cells": 6}, "refractive_index": {"mean": 1.748, "standard_error": 0.005, "cells": 4}, "static_dielectric_constant": {"mean": 11.9, "standard_error": 0.385, "cells": 4}, "tauc_gap_ev": {"mean": 6.249, "standard_error": 0.079, "cells": 4}, "mean_coordination": {"mean": 5.319, "standard_error": 0.045, "cells": 6}, "mean_bond_length_angstrom": {"mean": 2.11, "standard_error": 0.006, "cells": 6}, "formation_energy_ev_per_atom": {"mean": -3.314, "standard_error": 0.003, "cells": 6}, "reuss_lower_bound_on_youngs_modulus_gpa": 69.661, "neighbours": {"La": {"O": {"number": 7.345, "median_distance_angstrom": 2.525}}, "O": {"La": {"number": 1.582, "median_distance_angstrom": 2.525}, "Si": {"number": 1.364, "median_distance_angstrom": 1.629}}, "Si": {"O": {"number": 4.03, "median_distance_angstrom": 1.629}}}, "spectrum": {"note": "Near and below the gap it includes the defect states that so fast a quench leaves.", "photon_energy_ev": [5.2, 5.7, 6.2, 6.7, 7.2, 7.7, 8.2, 8.7, 9.2], "epsilon_2": [0.0, 0.0, 0.021, 0.145, 0.501, 1.121, 2.0, 2.663, 3.018]}, "notes_on_the_results": {"remarks": ["HSE06's highest filled and lowest empty levels at Γ, which may be a defect's, lie 5.81, 5.98, 5.85, 6.06 eV apart in the cells. It puts the six levels on each side of the gap 1.17 eV further apart, on average, than r²SCAN+U does.", "Tauc's line is fitted to the cells' mean r²SCAN+U spectrum of independent electrons, raised by that much, where α is 30,000 to 200,000 cm⁻¹. α first reaches 10,000 cm⁻¹ at 6.50 eV and 100,000 cm⁻¹ at 7.30 eV.", "The cells' own indices are 1.754, 1.758, 1.741, 1.740, and those cells' mean density is 4.193 g/cm³."]}, "run_times": ["melt and quench on the learned potential PET-MAD-S 1.6, 6 runs (101 atoms): 4,089 to 7,186 s each on 4 vCPUs (AMD EPYC, Intel Xeon).", "r²SCAN+rVV10 relaxation in VASP, 6 runs (101 atoms): 298 to 804 s each on 16 vCPUs (Intel Xeon).", "r²SCAN response to a field in VASP, 4 runs (101 atoms): 1,411 to 2,591 s each on 16 vCPUs (AMD EPYC, Intel Xeon).", "r²SCAN+rVV10 force constants in VASP, 4 runs (101 atoms): 928 to 1,585 s each on 16 vCPUs (AMD EPYC, Intel Xeon).", "r²SCAN+rVV10 elastic constants in VASP, 6 runs (101 atoms): 877 to 2,044 s each on 16 vCPUs (AMD EPYC, Intel Xeon).", "HSE06 levels in VASP, 4 runs (101 atoms): 249 to 333 s each on 16 vCPUs (AMD EPYC, Intel Xeon).", "r²SCAN+U levels in VASP, 4 runs (101 atoms): 200 to 360 s each on 4 vCPUs (AMD EPYC).", "r²SCAN+U optical spectrum in VASP, 4 runs (101 atoms): 859 to 966 s each on 16 vCPUs (AMD EPYC)."]}